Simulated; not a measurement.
{"formula": "Mg2CdZnS4", "space_group": "I-42m", "property": "surface energy and band edges", "of": {"face": "(1 1 0)", "terminations": ["S, with 2 Mg at 0.12 Å beneath it as cut", "CdZnS2, with S at 1.88 Å beneath it as cut"]}, "method": {"name": "r²SCAN on a slab, with HSE06 for the band edges that are marked so", "program": "dft", "known_error": "In our tests on ten faces, ionisation energies were on average 0.4 eV off in HSE06 and 0.8 in r²SCAN, and up to 1.1 and 1.7 too low (MgO), and seven faces' affinities 0.3 and 0.4 eV off on average, and up to 0.9 and 1.2; the surface energy is untested."}, "notes": ["The band edges are the crystal's own, and leave out the face's states in the gap, which either side may hold.", "The cut breaks 4.5 Mg–S (2.45 Å), 2.2 Cd–S (2.55 Å) and 2.2 Zn–S (2.35 Å) bonds per nm², for the two new faces together.", "The slab's two sides differ, so its energy and stress are their means, and any pair of numbers is in the order of the terminations.", "The slab is bare and stoichiometric. A learned potential (PET-OMat) chose its cut and starting positions, from which r²SCAN relaxed it, with its middle held. A reconstruction may have been missed.", "The remaining notes are on the crystal's structure and ground state.", "The gap in r²SCAN is typically 20 to 30% too narrow, by our tests."], "values": {"mean_surface_energy_J_per_m2": 0.59, "ionisation_energy_eV": [6.35, 6.83], "electron_affinity_eV": [3.44, 3.92], "ionisation_energy_hse06_eV": [6.77, 7.22], "electron_affinity_hse06_eV": [3.31, 3.76], "filled_surface_states_above_valence_top_eV": 0.12, "mean_tensile_surface_stress_averaged_over_directions_N_per_m": 0.1, "outer_atoms_move_out_from_slab_middle_A": [{"S": 0.1}, {"Cd": -0.4, "Zn": -0.47, "S": 0.1}]}, "structure": {"cell": {"a": 5.669, "c": 11.184}, "sites": [["Mg", "4d", 0, 0.5, 0.25], ["Cd", "2a", 0, 0, 0], ["Zn", "2b", 0, 0, 0.5], ["S", "8i", 0.2348, 0.2348, 0.3748]], "relaxed_in": "r²SCAN", "starting_structure": "a calculated one from the Alexandria database", "slab": {"atoms": 40, "thickness_A": 20.0, "surface_cell": {"a": 6.88, "b": 6.88, "gamma": 108.7}}}, "ground_state": {"method": "r²SCAN", "program": "dft", "energy_above_hull_meV_per_atom": 22, "magnetic_order": "none"}, "run_times": {"this_property": ["The learned potential PET-OMat, first guess at the structure, which DFT may not use (8 atoms): 13 s on 4 vCPUs (AMD EPYC).", "The learned potential PET-OMat, screening and relaxations of candidate slabs, 3 runs (at most 128 atoms): from 51 s (1 face) to 4.3 min (13 faces) on 16 vCPUs (AMD EPYC), summing to 6.3 min.", "r²SCAN relaxation in a fixed cell, 8 runs (cell with vacuum): from 14 s (24 atoms, 9 k-points, 4 steps) to 96 s (48 atoms, 6 k-points, 15 steps) on 16 vCPUs (AMD EPYC), summing to 6.5 min.", "r²SCAN single point, 16 runs: from 15 s (48 atoms, 3 k-points, cell with vacuum) to 3.8 min (64 atoms, 50 k-points, cell with vacuum) on 16 vCPUs (AMD EPYC), summing to 16 min.", "r²SCAN single point, 7 runs: from 9 s (8 atoms, 54 k-points) to 38 s (48 atoms, 3 k-points, cell with vacuum) on 4 vCPUs (AMD EPYC), summing to 2.5 min.", "r²SCAN single point with band energies, 4 runs (cell with vacuum): from 52 s (40 atoms, 9 k-points, bands at 13 k-points) to 2.5 min (72 atoms, 8 k-points, bands at 18 k-points) on 16 vCPUs (AMD EPYC), summing to 6.6 min.", "r²SCAN single point with band energies (8 atoms, 75 k-points, bands at 1 k-point): 6 s on 4 vCPUs (AMD EPYC).", "HSE06 single point (8 atoms, 75 k-points): 25 s on 16 vCPUs (AMD EPYC).", "HSE06 single point, 4 runs (cell with vacuum): from 2.5 min (24 atoms, 4 k-points) to 34 min (48 atoms, 3 k-points) on 16 vCPUs (AMD EPYC), summing to 71 min.", "Together these used 29 vCPU-hours.", "These runs were for 4 cuts of its faces together."]}}